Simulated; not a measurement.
{"formula": "YNbFe10", "space_group": "Pmmm", "property": "magnetocrystalline anisotropy and orbital moments", "method": {"name": "r²SCAN with spin–orbit coupling, in the projected form, by second variation, summed by tetrahedra, without the spins' canting", "program": "dft", "known_error": "On 20 ferromagnetic metals in our tests, given their measured structures and orders, it had the measured easy direction for 16 and the anisotropy constant within a factor of two for 10, but another order can reverse its sign. r²SCAN has no unique form for spins that can tilt. On 60 random magnets with small cells, in the DFT code but with smearing, older PAW data and coarser k-meshes, the spin–orbit part in its multicollinear form, which we trust less, differed from the projected form's by a median of 21%, and had the other sign for 6."}, "notes": ["The anisotropy field is 2K/M, the magnetic hardness is √(K/μ₀M²), and the bound on the energy product is for a coercivity as large as that field.", "The anisotropy is for 0 K, and includes the dipolar energy. We haven't tested the orbital moments against measurements.", "An element's sites are numbered as they come in the structure.", "The remaining notes are on the crystal's structure and ground state.", "r²SCAN puts the magnetic metals Cr, Fe and Co too low in energy beside many of their compounds, so one that has been made can seem unstable, most of all where that element is among its competing phases.", "r²SCAN can give a metal moments that are too large, or that the real one lacks, and can choose the wrong order."], "structure": {"cell": {"a": 3.991, "b": 4.931, "c": 8.558}, "sites": [["Y", "1a", 0, 0, 0], ["Nb", "1g", 0, 0.5, 0.5], ["Fe", "1d", 0.5, 0, 0.5], ["Fe", "1f", 0.5, 0.5, 0], ["Fe", "2q", 0, 0, 0.3404], ["Fe", "2r", 0, 0.5, 0.1779], ["Fe", "4v", 0.5, 0.2523, 0.2565]], "relaxed_in": "r²SCAN", "starting_structure": "a calculated one from the Alexandria database"}, "values": {"anisotropy_constant_MJ_per_m3": 0.044, "anisotropy_energy_meV_per_magnetic_atom": 0.0046, "easy_axis": "c", "hard_axis": "a", "direction_is_clear_of_the_k_point_error": true, "anisotropy_field_T": 0.069, "magnetic_hardness_parameter": 0.15, "bound_on_the_energy_product_kJ_per_m3": 84, "spin_magnetisation_T": 1.6, "orbital_moments_μB": {"spins along c": {"Y": -0.004, "Nb": -0.03, "Fe1": 0.045, "Fe2": 0.048, "Fe3": 0.05, "Fe4": 0.043, "Fe5": 0.048}, "spins along b": {"Y": -0.003, "Nb": -0.032, "Fe1": 0.048, "Fe2": 0.053, "Fe3": 0.046, "Fe4": 0.047, "Fe5": 0.045}}}, "ground_state": {"method": "r²SCAN", "program": "dft", "energy_above_hull_meV_per_atom": 120, "magnetic_order": "ferrimagnetic"}, "notes_on_the_results": {"notes": ["Spin–orbit coupling is added to the collinear state by second variation. In r²SCAN the spin moments within atomic spheres are Y −0.33, Nb −0.99, Fe1 2.65, Fe2 2.77, Fe3 2.61, Fe4 2.63, Fe5 2.68 μB. The magnetic atoms are taken to be those of Fe1, Fe2, Fe3, Fe4 and Fe5.", "The easiest direction is c. Spins along b cost 0.0046 meV per magnetic atom more, and along a, the hardest, 0.1499. The barrier between the first two is K = 0.044 MJ/m³, to within about 0.012 from the k-points and how they are summed.", "In meV per magnetic atom, the energy along b less that along c is made of +0.0048 from spin–orbit coupling in second variation with smearing, +0.0009 from removing the smearing and −0.0011 from the dipolar fields between the atoms (without a sample's shape). Half the change in each element's spin–orbit energy is Y −0.0002, Nb −0.0026, Fe +0.0068. That splits what two elements cause together equally between them, and would add up to the first part if second order were exact.", "Orbital moments are means over a site's atoms, projected on orthogonalised (Löwdin) atomic orbitals, in second variation, and positive where parallel to the atom's spin.", "The dipolar part is summed over the spin density of the run without spin–orbit coupling. It leaves out each atom's field on itself, taking an atom to be all the points that lie nearest to it.", "In its projected form, r²SCAN sees the spin density only along the direction that is being tested, so a tilt of the spins away from that direction has no exchange field. Symmetry lets the spins cant when they lie along some of these directions. The projected form leaves out the energy of that canting, which can exceed the whole anisotropy, and reverse its sign.", "The finest k-mesh has 2,048 points. The directions' energies are summed on it by tetrahedra, which have no smearing but converge more slowly with the k-mesh. The density, the spin and orbital moments and the elements' shares have a Gaussian smearing of 0.1 eV. The PAW data and the cutoff, of 561 eV, are the defaults of the DFT code."]}, "run_times": {"this_property": ["r²SCAN single point (12 atoms, 256 k-points, spin-polarised): 23 s on 8 vCPUs (Intel Xeon).", "NumPy and SciPy, dipolar sum over the spin density: 5 s on 8 vCPUs (Intel Xeon).", "r²SCAN single point with force-theorem magnetic anisotropy, continued from the converged state (12 atoms, 256 k-points, 2,048-point k-mesh for the non-self-consistent bands, spin-polarised): 3.1 min on 8 vCPUs (Intel Xeon).", "Together these used 29 vCPU-minutes."]}}